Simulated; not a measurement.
{"formula": "Ba2ZnWO6", "space_group": "Fm-3m", "property": "lattice thermal conductivity", "of": {"temperature_K": 600}, "method": {"name": "the phonons' Boltzmann equation with three-phonon, four-phonon and isotope scattering, and wave-like tunnelling between branches, on forces from r²SCAN", "program": "The DFT code, phono3py 4.13 and FourPhonon 1.3, with our own scripts for the force constants", "known_error": "In our test of r²SCAN near 300 K on 7 crystals with such strongly damped phonons, it was typically a factor of 1.4 from the measured value, and mostly too low."}, "notes": ["The crystal is taken as perfectly ordered, and any mixing of its elements on one kind of site, as in a solid solution, would usually lower the conductivity, and greatly if their masses differ widely.", "The conductivity is a mean over directions, for the perfect lattice as it is at 0 K, whether or not that survives to this temperature.", "The force constants were fitted to the forces in 52 randomly displaced supercells, with Born charges found by perturbation theory with r²SCAN.", "The strongest bonds set the cubic forces' share, which says little of a loosely held atom.", "The carriers' medians are weighted by the heat that each mode carries, and that of the free path needn't be the product of the other two. These medians follow whichever modes still carry the heat, so more scattering can raise them.", "Branches are counted from the lowest at each wavevector.", "The phonons' mesh has 729 wavevectors, and a listed mode's share of the heat is that of all its equivalent wavevectors together. The modes nearest Γ also stand for the longer waves that the mesh misses, so their shares, and those of the lowest frequencies, depend on the mesh. The four-phonon rates are sampled at random, so the lifetime and share of a mode that is scattered mostly that way can be far off.", "Tunnelling between branches is in the conductivity, and is left out of the shares of the heat and of the medians.", "The grains' walls are taken to scatter every phonon.", "Wavevectors q are in the reciprocal axes of the conventional cell.", "The values leave out spin–orbit coupling.", "The remaining notes are on the crystal's structure and ground state.", "In a wide-gap oxide of Ti, V, Nb, Ta, Mo or W, the gap in r²SCAN is typically 0 to 15% below the measured edge of absorption, by our tests."], "caution": "Some of these results are doubtful; see the notes after them.", "structure": {"cell": {"a": 8.126}, "sites": [["Ba", "8c", 0.25, 0.25, 0.25], ["Zn", "4a", 0, 0, 0], ["W", "4b", 0.5, 0.5, 0.5], ["O", "24e", 0.2627, 0, 0]], "relaxed_in": "r²SCAN", "starting_structure": "a calculated one from the Materials Project"}, "values": {"conductivity_W_per_m_K": 2.4, "isotopically_pure_conductivity_W_per_m_K": 2.4, "conductivity_in_100_nm_grains_W_per_m_K": 2.2, "frequency_below_which_heat_is_carried_in_100_nm_grains_cm-1": {"50%": 87, "90%": 402}, "percent_of_heat_by_the_lowest_three_branches_in_100_nm_grains": 54, "lattice_thermal_diffusivity_mm2_per_s": 0.83, "isochoric_heat_capacity_MJ_per_m3_K": 2.91, "heat_carriers": {"median_free_path_nm": 4.5, "median_speed_km_per_s": 2.6, "median_lifetime_ps": 2.1, "percent_of_heat_capacity_that_carries_half_the_heat": 2.0}, "frequency_below_which_heat_is_carried_cm-1": {"50%": 79, "90%": 392}, "percent_of_heat_by_frequency_cm-1": {"0 to 50": 29, "50 to 100": 31, "100 to 150": 9, "150 to 200": 8, "200 to 250": 4, "250 to 300": 2, "300 to 350": 4, "350 to 400": 4, "400 to 450": 4, "450 to 500": 1, "over 500": 5}, "percent_of_heat_by_branch": {"1": 14, "2": 19, "3": 26, "4": 1, "5": 2, "6": 2, "7 to 30": 36}, "modes_that_carry_the_most_heat": [{"branch": 3, "at": "q = (1/9, 1/9, 1/9)", "equivalent_wavevectors": 8, "frequency_cm-1": 46, "speed_km_per_s": 5.6, "lifetime_ps": 9.6, "percent_of_heat": 9.7}, {"branch": 3, "at": "q = (1/3, 1/9, 1/9)", "equivalent_wavevectors": 24, "frequency_cm-1": 79, "speed_km_per_s": 4.8, "lifetime_ps": 4.0, "percent_of_heat": 6.2}, {"branch": 3, "at": "q = (2/9, 2/9, 0)", "equivalent_wavevectors": 12, "frequency_cm-1": 70, "speed_km_per_s": 5.0, "lifetime_ps": 4.2, "percent_of_heat": 3.8}, {"branch": 2, "at": "q = (2/9, 0, 0)", "equivalent_wavevectors": 6, "frequency_cm-1": 31, "speed_km_per_s": 3.2, "lifetime_ps": 16, "percent_of_heat": 3.6}, {"branch": 1, "at": "q = (2/9, 0, 0)", "equivalent_wavevectors": 6, "frequency_cm-1": 31, "speed_km_per_s": 3.2, "lifetime_ps": 16, "percent_of_heat": 3.6}, {"branch": 2, "at": "q = (2/9, 2/9, 0)", "equivalent_wavevectors": 12, "frequency_cm-1": 43, "speed_km_per_s": 3.0, "lifetime_ps": 8.6, "percent_of_heat": 2.9}, {"branch": 2, "at": "q = (1/3, 1/9, 1/9)", "equivalent_wavevectors": 24, "frequency_cm-1": 46, "speed_km_per_s": 2.8, "lifetime_ps": 4.3, "percent_of_heat": 2.3}, {"branch": 3, "at": "q = (2/9, 2/9, 2/9)", "equivalent_wavevectors": 8, "frequency_cm-1": 87, "speed_km_per_s": 4.6, "lifetime_ps": 4.6, "percent_of_heat": 2.1}], "heat_capacity_weighted_anharmonic_linewidth_percent_of_frequency": 5.4, "cubic_forces_at_classical_thermal_displacements_percent_of_harmonic": 22, "four_phonon_percent_of_heat_carrying_phonons_scattering": 19, "tunnelling_percent_of_conductivity": 20}, "ground_state": {"method": "r²SCAN", "program": "dft", "energy_above_hull_meV_per_atom": 0, "magnetic_order": "none"}, "notes_on_the_results": {"notes": ["The conductivity would be 23% higher without four-phonon scattering, and unchanged in the relaxation-time approximation.", "Our own correction for the longest sound waves, which phono3py's mesh samples poorly, gives 9% of the conductivity.", "Tunnelling isn't calculated again for the mean values without four-phonon scattering, with one isotope of each element and in grains, but is held at 0.49 W/(m K).", "By the fitted force constants, the lowest optical mode at Γ is 121 cm⁻¹, with 100% of its kinetic energy on Ba; and the lowest mode of the waves that double the cell, at L, is 72 cm⁻¹, moving the atoms mostly across the wavevector, with 53% of its kinetic energy on Ba, 34% on W and 13% on O.", "At 600 K its phonons are strongly damped. Heat then also shifts their frequencies, which is left out, and can change the value by a third or more.", "A separate calculation of its harmonic spectrum, by frozen waves, found no imaginary mode at its own wavevectors."]}, "run_times": {"this_property": ["Drawing of randomly displaced supercells: 1 s on 4 vCPUs (AMD EPYC).", "r²SCAN single point, 40 runs: from 15 s (30 atoms, 12 k-points) to 43 s (40 atoms, 12 k-points) on 4 vCPUs (AMD EPYC), summing to 16 min.", "r²SCAN single point, 16 runs (50 atoms): from 7 s to 13 s (both of those: 9 k-points) on 16 vCPUs (AMD EPYC), summing to 2.8 min.", "r²SCAN DFPT permittivity and Born charges with their ground state (10 atoms, 4×4×4 k-mesh, further k-points of its own for the field's response): 17 s on 4 vCPUs (AMD EPYC).", "phono3py and FourPhonon, phonon Boltzmann transport with three-phonon scattering and randomly sampled four-phonon processes, after a fit of force constants to given forces (10 atoms, 729 three-phonon q-points): 53 s on 16 vCPUs (AMD EPYC).", "Together these used 2.1 vCPU-hours."]}}